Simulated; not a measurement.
{"material": "amorphous Al₀.₈Ge₀.₂O₁.₆ on Ge", "family": "amorphous insulators on silicon, germanium and other cubic channels", "design": {"channel": "Ge", "host": "Al", "guest": "Ge", "share": 0.2, "nitrogen": 0}, "what": "band alignment of amorphous Al₀.₈Ge₀.₂O₁.₆ and Ge(001), as the mean of 10 stacks", "method": "A stack is periodic, with two abrupt interfaces on Ge(001), and has no native oxide, interlayer or hydrogen. No fixed charge is added. The insulator has just enough extra anions to take the electrons of the faces' cut bonds. The insulator was melted and quenched between the faces by the learned potential PET-MAD, with every mass set to 25 u, under restraints that keep the channel whole, its back bonds free of anions, the anions apart and the film unpolarised. Then r²SCAN relaxed it for up to about eight steps at one k-point, with the channel's inner planes held, and lined up the two sides by the potentials at their atoms. The insulator's edges are medians over 6 cells of the glass alone, which PET-MAD quenched and r²SCAN relaxed. They are from PBE0 with 1/ε∞ of exact exchange, in one snapshot of PET-MAD's zero-point and 300 K vibrations. The channel's edges are HSE06's at r²SCAN's lattice, with the valence edge raised as spin–orbit coupling raises r²SCAN's. The code is our DFT code, but for the channel's lattice and spin–orbit shift and the glass's ε∞, which are VASP's. VASP is version 6.6.1, in our patched build r9 for the channel, and our patched build r10 for the permittivity. Stacks and cells of the glass are tested by their structures, with limits of our own, and those that fail are left out of the means. A stack fails if no chain of bonds leads through its insulator, if it holds a molecule of N₂, or if it partly crystallised. A cell of the glass fails for either of the last two reasons, and also counts as partly crystallised if neighbouring cations' bond-order vectors q₆ overlap by over 0.5 on average. One with a bond between two anions is also run in r²SCAN on 2×2×2 k-points, and fails unless it has a gap of at least 0.5 eV there. Any that fail several tests are counted under only one. The method's own check against measurements was made without these tests. PET-MAD gives forces in two ways, as the gradient of its energy and by a quicker direct prediction, which needn't agree with it. The glass alone was quenched with the gradient. The stacks, and the glasses in the method's own check against measurements, were quenched with the direct forces. On average, the middles of the stacks' films are 91% as dense as the glass. In 6 of the 10 stacks that count, a cation is bonded to only a few of the film's anions, all on one side, and so may be reduced. In 6 of the 10 stacks that count, the potential bends inside the channel as if that had lost electrons to the film. The optical permittivity is from r²SCAN in VASP.", "check_against_measurements": {"summary": "This method failed its check, against internal photoemission from one group on 12 channels and photoemission from seven groups on silicon. Between channels, a change in the insulator's conduction edge over the channel's valence edge was 0.68 eV off (root mean square), where 0.5 was allowed and predicting no change gives 0.70. A change of insulator was 0.69 eV off for electrons, against 0.64, and 0.87 for holes, against 0.92. Without silica, both were about twice as far off as predicting no change. Against internal photoemission, the conduction edges of insulators other than silica lay 0.5 eV too low on silicon, on average, and 0.5 eV too high on germanium. Barriers for holes were 0.7 eV too high on average, and Al₂O₃'s and HfO₂'s on silicon 0.9 to 2.3 eV too high. Nine of the alloy channels weren't compared, SiGe among them. The channel's gap, which the barrier for electrons subtracts, is unchecked, as are the density, the permittivity and the bonds.", "properties": {}}, "caveats": ["The potential feels no long-range field, and it sets where the ions near the interface end up, and so the interface's dipole. Melting eight pairs again in r²SCAN moved their mean barriers by up to 0.7 eV, and the standard errors leave that out.", "A stack has a gap if r²SCAN gives it over 0.3 eV at its one k-point. The others are averaged in, and the mean is unsound if they are the majority.", "By our own rule, a cell is partly crystallised if its cations' strongest Bragg peak is over half a perfect crystal's. Glassy ones have 0.15 to 0.4 of it, and some lie between.", "The hybrid's gaps of these glasses can miss those of real films by about 2 eV either way. Silica's is 9.9 eV against a measured 8.9 (Afanas'ev and Stesmans, 2000)."], "percent_of_stacks_with_a_gap": 40.0, "channel_gap_ev": 0.618, "values": {"electron_barrier_ev": null, "hole_barrier_ev": null, "insulator_gap_ev": 6.671, "density_g_cm3": 3.375, "optical_permittivity": 2.78}, "standard_errors_of_sampling": {"electron_barrier_ev": null, "hole_barrier_ev": null, "insulator_gap_ev": 0.192, "density_g_cm3": 0.072, "optical_permittivity": 0.045}, "standard_deviation_between_stacks_ev": null, "with_the_glass_edges_from": {"r2scan": {"electron_barrier_ev": null, "hole_barrier_ev": null}, "hse06": {"electron_barrier_ev": null, "hole_barrier_ev": null}, "dielectric_dependent_pbe0_at_rest": {"electron_barrier_ev": null, "hole_barrier_ev": null}}, "tests_of_the_structures": {"stacks": {"calculated": 10, "passed": 10}, "cells_of_the_glass": {"calculated": 6, "passed": 6}}, "definitions": "The barrier for holes is the channel's valence edge less the insulator's, and that for electrons is the insulator's conduction edge less the channel's. By our own rule, the glass's valence edge passes over one filled level for every 20 anions, which in oxides usually puts it 0.2 to 0.7 eV under the highest, and with nitrogen can put it further. Its conduction edge passes over up to as many empty levels that are spread over fewer than ten atoms.", "notes_on_the_results": {"why_null": "Most of this design's stacks have no gap, so charge can cross their interfaces and pin the line-up. The mean barriers are left null, as are those of each stack with no gap. Values of electron_barrier_ev, hole_barrier_ev and standard_deviation_between_stacks_ev that aren't known to be sound are left out."}, "run_times": ["r²SCAN and HSE06 on the channel's crystal in our DFT code (8 atoms): 44 s on 16 vCPUs (Intel Xeon).", "melt and quench of the insulator on the channel with PET-MAD, 10 runs (247 atoms): 576 to 3,037 s each on 16 vCPUs (AMD EPYC, Intel Xeon).", "r²SCAN relaxation of the stack in our DFT code, 10 runs (247 atoms): 176 to 418 s each on 16 vCPUs (AMD EPYC, Intel Xeon).", "melt, quench and vibrations of the glass with PET-MAD, on its energy's gradient, 6 runs (117 atoms): 3,536 to 3,741 s each on 4 vCPUs (AMD EPYC).", "r²SCAN relaxation of the glass in our DFT code, 6 runs (117 atoms): 115 to 601 s each on 16 vCPUs (AMD EPYC, Intel Xeon).", "levels of the glass in our DFT code, once with HSE06 and twice with dielectric-dependent PBE0, 6 runs (117 atoms): 158 to 299 s each on 16 vCPUs (AMD EPYC, Intel Xeon)."]}